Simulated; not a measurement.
{"formula": "K2VOF5", "space_group": "Cm", "property": "refractive index and optical absorption", "method": {"name": "r²SCAN by independent particles, moved to HSE06's gap, without excitons, local fields, phonons or spin–orbit coupling", "program": "dft", "known_error": "In our tests on 54 crystals with direct gaps over 1.2 eV, it missed the refractive index measured below the gap by 3% on average, while Abbe numbers were about a quarter too high, and absorption near the edge was often only half the measured."}, "notes": ["The onsets share the error of HSE06's gap. In our tests on 35 oxides of early transition metals to which it gave over 4 eV, HSE06's gap was always wider than the measured one, mostly an edge of absorption, by 1.0 eV on average.", "Coordinates of k are in the reciprocal axes of the conventional cell.", "The remaining notes are on the crystal's structure and ground state.", "In a chromate or an alkali metal's vanadate, the gap in r²SCAN can be too wide, as four were by 15 to 23% in our tests."], "structure": {"cell": {"a": 5.964, "b": 10.342, "c": 4.793, "beta": 90.1}, "sites": [["K", "4b", 0, 0.1653, 0], ["V", "2a", 0.4907, 0, 0.4964], ["O", "2a", 0.27, 0, 0.3046], ["F", "2a", 0.7671, 0, 0.7299], ["F", "4b", 0.1389, 0.3714, 0.3059], ["F", "4b", 0.3881, 0.1245, 0.7414]], "relaxed_in": "r²SCAN", "starting_structure": "a calculated one from the Alexandria database"}, "values": {"refractive_index_at_long_wavelengths": 1.56, "electronic_permittivity": 2.44, "refractive_index_at_589_nm": 1.58, "refractive_index_at_589_nm_by_polarisation": {"at 34° from c": 1.52, "along b": 1.53, "at 34° from a": 1.7}, "birefringence_at_long_wavelengths": 0.158, "birefringence_at_589_nm": 0.173, "abbe_number": 34, "onset_of_direct_absorption_at_1_per_μm_eV": 4.98, "onset_above_band_gap_eV": 0.02, "onset_of_direct_absorption_at_10_per_μm_eV": 5.34, "direct_absorption_at_589_nm_per_μm": 0, "efficiency_of_an_ideal_solar_cell_0.5_μm_thick_by_direct_absorption_percent": 0.0}, "ground_state": {"method": "r²SCAN", "program": "dft", "energy_above_hull_meV_per_atom": 45, "magnetic_order": "none"}, "notes_on_the_results": {"notes": ["Every transition is moved up by 1.67 eV, which makes the least direct gap 4.98 eV, as in HSE06. The band gap in HSE06 is 4.96 eV, and without phonons nothing is absorbed between the two.", "The transition across r²SCAN's least direct gap, at a point near k = (0.39, 0, −0.13), is forbidden or nearly so: its Kane energy 2|p|²/m is under 0.01 eV. The first transition at that point whose mean Kane energy is 1 eV or more lies 1.45 eV higher.", "Some polarisation reaches 1 per μm at 4.98 eV, but from 5.58 to 5.86 eV none does, and only at 5.94 eV do they all. The first polarisation lies at 28° from c and the last at 23° from c, 5° apart. In between, the strongest absorption falls back to 0.00 per μm, at 5.72 eV.", "Up to 12 eV, the mean ε₂, smoothed by 0.1 eV, has 8 peaks, of which the lowest in energy and the most prominent are 0.34 at 5.4 eV, 9.6 at 6.4 eV, 4.2 at 9.3 eV and 4.7 at 9.9 eV.", "The mean indices, the absorption, its onsets and the efficiency are from n and k averaged over the three principal polarisations, whose permittivities are the eigenvalues of the complex tensor. The electronic permittivity is the mean of those eigenvalues in the static limit, and so needn't be the mean index squared.", "At photon energies where a polarisation has a negative ε₁ and an ε₂ under 0.05, it reflects light and hardly absorbs it, so its k counts as zero in the absorption, the onsets and the efficiency.", "The remaining notes are on the crystal's structure and ground state.", "The crystal lies 45 meV per atom above another structure of this formula, one from Alexandria in space group I4mm."]}, "run_times": {"this_property": ["HSE06 single point with band energies (9 atoms, 32 k-points, bands at 4 k-points): 21 s on 16 vCPUs (Intel Xeon).", "r²SCAN single point with independent-particle optics (9 atoms, 120 k-points, 60-point k-mesh for the optics, 72 bands, k·p interpolation between the k-points): 34 s on 4 vCPUs (Intel Xeon).", "r²SCAN single point with independent-particle optics (9 atoms, 120 k-points, 1 k-point for the optics, 21 empty bands): 22 s on 4 vCPUs (Intel Xeon).", "Together these used 9.3 vCPU-minutes."]}}